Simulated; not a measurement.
{"formula": "Zn2SeS", "space_group": "P-4m2", "property": "Bader charges", "method": {"name": "r²SCAN, with Bader's analysis of the density", "program": "our DFT code", "known_error": "In our tests on over 100 crystals, our DFT code's and VASP's mean charges of an element differed by 0.01 e in the median, and by about 0.3 e at most, in perchlorates, where our DFT code's match a calculation with all the electrons."}, "notes": ["A Bader charge is not an oxidation state: in a salt it's usually smaller, and in an alloy it also counts how the atoms share the space.", "Our own script averages the atoms' charges, and gives any maximum of the density on a bond between two like atoms of a non-metal or metalloid to those atoms.", "The remaining notes are on the crystal's structure and ground state.", "The gap in r²SCAN is typically 20 to 30% too narrow, by our tests."], "caution": "The crystal's structure or ground state is in some doubt; see the notes after the results.", "structure": {"cell": {"a": 3.908, "c": 5.526}, "sites": [["Zn", "2g", 0, 0.5, 0.2629], ["Se", "1a", 0, 0, 0], ["S", "1c", 0.5, 0.5, 0.5]], "relaxed_in": "r²SCAN", "starting_structure": "a calculated one from the Materials Project"}, "values": {"mean_charges_e": {"Zn": 0.9, "Se": -0.84, "S": -0.96}, "mean_basin_volumes_Å3": {"Zn": 13.9, "Se": 29.9, "S": 26.8}}, "ground_state": {"method": "r²SCAN", "program": "our DFT code", "energy_above_hull_meV_per_atom": 10, "magnetic_order": "none"}, "notes_on_the_results": {"notes": ["The remaining notes are on the crystal's structure and ground state.", "Learned potentials relaxed some other structures of this formula and put them higher, and DFT didn't calculate them, so one may still be lower."]}, "run_times": {"this_property": ["Our DFT code, r²SCAN single point with Bader charges (4 atoms, 490 k-points): 4 s on 4 vCPUs (AMD EPYC)."]}}